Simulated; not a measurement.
{"conductor": "Al3Ir (space group P6_3/mmc)", "space_group": "P6_3/mmc (194)", "shape": "a free-standing (10-10) film with both faces ending in Al", "atoms_in_the_bare_cut's_repeat": "Al20Ir6", "nominal_thickness_nm_at_r²SCAN's_lattice": 1.2, "series": ["The (10-10) films of Al3Ir (space group P6_3/mmc) with both faces ending in Al", "Conductors' bare films of about 1.15 nm in thickness"], "about": "The ballistic conductance counts the channels that are open along the current, with the atoms at rest. It's the most that this perfect periodic structure could pass, with ideal contacts, and isn't a resistivity: a real line conducts far less once it's longer than a mean free path, and roughness can scatter its surface's states most.", "method": "Plane-wave PAW DFT in VASP, in r²SCAN, PBEsol, RPBE and PBEsol+SOC, at 450 eV, with the datasets Al and Ir, about 15 Å of vacuum and no dipole correction. The structure is r²SCAN's, and in PBEsol and RPBE it's scaled evenly to that method's own bulk volume, without being relaxed again. PBEsol+SOC adds spin–orbit coupling to PBEsol's converged potential, without further self-consistency. The self-consistent run, which gives the work function, has a Gaussian smearing of 0.06 eV, and k-points that span 60 Å or more. In its fixed potential we took the bands and their slopes at 66 k-points in r²SCAN. Our own script then continued each level linearly across its cell of that mesh, found the chemical potential at 300 K, and averaged the number of open channels over the electrons' energies. The bulk's values are calculated likewise, along the same direction. The nominal thickness is that of a layer that holds the conductor's atoms at the bulk's mean volume for an atom. The excess energy is at 0 K, over as much of the bulk crystal as its atoms make, with the rest as Al metal. That is a lower bound, as the conductor may form a richer compound before it can stand beside that element. 1 fΩ m² is 10⁻¹⁵ Ω m², and one quantum is 77.5 µS.", "structure_found_by": "It's a flat cut through the crystal. It keeps r²SCAN's bulk lattice along its plane, in the shortest repeat. PBEsol relaxed all its atoms, both as cut and from a shaken start with no symmetry. The shaken one ended 0.491 eV lower, and r²SCAN then relaxed that. Longer repeats and other packings weren't searched, so it needn't be the lowest form, and a real film might reconstruct or break up. r²SCAN's relaxation has 0.1 eV of smearing, and k-points that span 40 Å or more. With those it also tried a start with parallel moments and one with mixed signs. No moment of 0.1 μB stayed that lowers the cell by 3 meV, so the final runs start with no spin.", "tests": "Our sums gave free electrons' exact conductance within 1% in one, two and three dimensions, but they can miscount at a node or a small gap, usually upwards, unless the mesh there is very fine. Several metals' bulk conductances are within about 1% of those that a second code, our DFT code, gave by another method, and CoSi's and CuAl2's within 3%. A finer mesh moved most tested bulks' by at most about 1%. In seven films, of Cu, Ru, Mo, NiAl, MoP, CoSi and NbAs, a cutoff of 600 eV, 5 Å more vacuum, denser k-points or a finer mesh for the bands moved r²SCAN's conductance by at most 1.1%, its excess energy by 0.4% and its work function by 0.03 eV (0.7%). ", "lab_check": "The conductance hasn't been checked against measurements. The work functions missed our check, on 24 clean faces of ten elements, in films of 1.5 nm or more, against Derry, Kern and Worth's recommended values (as arXiv:1902.07811 quotes them). On average r²SCAN's were 0.28 eV (5.9%) off, PBEsol's 0.20 eV (4.2%) and RPBE's 0.41 eV (8.7%), mostly too low, where our mark was 5%. Their changes between faces were 38 to 43% off, against a mark of 35%, though about 89% had the right sign.", "doubts": ["Some of these results are doubtful; see the notes after them."], "results": {"r²SCAN": {"ballistic_conductance_along": {"[1-210]": {"in_quanta_of_2e2_over_h_per_nm_of_width": 5.09, "per_area_of_the_cross_section_per_fOhm_m2": 0.328, "the_bulk's_per_fOhm_m2": 0.235, "over_the_bulk's": 1.4, "quanta_with_the_chemical_potential_shifted_by_eV": {"-0.2": 5.36, "-0.1": 5.08, "+0.1": 5.31, "+0.2": 5.18}, "conductivity_over_the_bulk's_if_all_states_had_one_lifetime": 1.3}, "[0001]": {"in_quanta_of_2e2_over_h_per_nm_of_width": 2.32, "per_area_of_the_cross_section_per_fOhm_m2": 0.15, "the_bulk's_per_fOhm_m2": 0.333, "over_the_bulk's": 0.45, "quanta_with_the_chemical_potential_shifted_by_eV": {"-0.2": 2.98, "-0.1": 2.39, "+0.1": 3.04, "+0.2": 3.35}, "conductivity_over_the_bulk's_if_all_states_had_one_lifetime": 0.283}}, "density_of_states_at_the_chemical_potential_per_eV_and_atom_of_the_conductor": 0.28, "the_bulk's_density_of_states": 0.224, "work_function_eV": 4.19, "excess_energy_eV_per_atom": 0.246, "excess_energy_per_nominal_surface_J_m2": 1.55}, "PBEsol": {"lengths_scaled_by": 0.9998, "ballistic_conductance_along": {"[1-210]": {"in_quanta_of_2e2_over_h_per_nm_of_width": 5.5, "per_area_of_the_cross_section_per_fOhm_m2": 0.355, "the_bulk's_per_fOhm_m2": 0.268, "over_the_bulk's": 1.32, "quanta_with_the_chemical_potential_shifted_by_eV": {"-0.2": 5.42, "-0.1": 5.58, "+0.1": 5.71, "+0.2": 5.48}, "conductivity_over_the_bulk's_if_all_states_had_one_lifetime": 1.11}, "[0001]": {"in_quanta_of_2e2_over_h_per_nm_of_width": 2.7, "per_area_of_the_cross_section_per_fOhm_m2": 0.174, "the_bulk's_per_fOhm_m2": 0.392, "over_the_bulk's": 0.444, "quanta_with_the_chemical_potential_shifted_by_eV": {"-0.2": 3.09, "-0.1": 2.7, "+0.1": 3.41, "+0.2": 3.81}, "conductivity_over_the_bulk's_if_all_states_had_one_lifetime": 0.23}}, "density_of_states_at_the_chemical_potential_per_eV_and_atom_of_the_conductor": 0.347, "the_bulk's_density_of_states": 0.249, "work_function_eV": 4.18, "excess_energy_eV_per_atom": 0.248, "excess_energy_per_nominal_surface_J_m2": 1.56}, "RPBE": {"lengths_scaled_by": 1.0118, "ballistic_conductance_along": {"[1-210]": {"in_quanta_of_2e2_over_h_per_nm_of_width": 5.38, "per_area_of_the_cross_section_per_fOhm_m2": 0.343, "the_bulk's_per_fOhm_m2": 0.259, "over_the_bulk's": 1.32, "quanta_with_the_chemical_potential_shifted_by_eV": {"-0.2": 5.42, "-0.1": 5.47, "+0.1": 5.74, "+0.2": 5.39}, "conductivity_over_the_bulk's_if_all_states_had_one_lifetime": 1.14}, "[0001]": {"in_quanta_of_2e2_over_h_per_nm_of_width": 2.68, "per_area_of_the_cross_section_per_fOhm_m2": 0.171, "the_bulk's_per_fOhm_m2": 0.377, "over_the_bulk's": 0.454, "quanta_with_the_chemical_potential_shifted_by_eV": {"-0.2": 3.11, "-0.1": 2.7, "+0.1": 3.45, "+0.2": 3.62}, "conductivity_over_the_bulk's_if_all_states_had_one_lifetime": 0.23}}, "density_of_states_at_the_chemical_potential_per_eV_and_atom_of_the_conductor": 0.349, "the_bulk's_density_of_states": 0.251, "work_function_eV": 4.08, "excess_energy_eV_per_atom": 0.207, "excess_energy_per_nominal_surface_J_m2": 1.27}, "PBEsol+SOC": {"lengths_scaled_by": 0.9998, "ballistic_conductance_along": {"[1-210]": {"in_quanta_of_2e2_over_h_per_nm_of_width": 4.89, "per_area_of_the_cross_section_per_fOhm_m2": 0.315, "the_bulk's_per_fOhm_m2": 0.267, "over_the_bulk's": 1.18, "quanta_with_the_chemical_potential_shifted_by_eV": {"-0.2": 5.17, "-0.1": 5.1, "+0.1": 5.25, "+0.2": 5.29}, "conductivity_over_the_bulk's_if_all_states_had_one_lifetime": 0.926}, "[0001]": {"in_quanta_of_2e2_over_h_per_nm_of_width": 2.39, "per_area_of_the_cross_section_per_fOhm_m2": 0.154, "the_bulk's_per_fOhm_m2": 0.379, "over_the_bulk's": 0.407, "quanta_with_the_chemical_potential_shifted_by_eV": {"-0.2": 2.72, "-0.1": 2.4, "+0.1": 3.1, "+0.2": 3.32}, "conductivity_over_the_bulk's_if_all_states_had_one_lifetime": 0.179}}, "density_of_states_at_the_chemical_potential_per_eV_and_atom_of_the_conductor": 0.341, "the_bulk's_density_of_states": 0.254}}, "agreement_on_the_conductance_per_area": {"[1-210]": {"range_across_methods_as_percent_of_their_mean": 12, "it_is": "above the bulk's in every method"}, "[0001]": {"range_across_methods_as_percent_of_their_mean": 15, "it_is": "below the bulk's in every method"}}, "inside_the_film": {"about": "In r²SCAN. The shares of the conductance along [1-210] weigh each state by its projections on the atoms' spheres, which favour d orbitals.", "layers": 10, "spacings_of_the_top_layers_in_the_bulk_and_here_A": [[1.232, 1.247], [1.232, 1.21], [1.232, 1.283]], "percent_of_the_conductance_by_layer_from_the_top": [["Al2", 7.8], ["Al2Ir", 15.7], ["Al2Ir", 14.4], ["Al2", 2.4], ["Al2Ir", 9.7], ["Al2Ir", 9.7], ["Al2", 2.4], ["Al2Ir", 14.4], ["Al2Ir", 15.6], ["Al2", 7.8]]}, "structure_in_r²SCAN": {"repeat_A": [[4.2693, 0.0, 0.0], [0.0, 7.7377, 0.0]], "currents'_directions": {"[1-210]": [1.0, 0.0, 0.0], "[0001]": [0.0, 1.0, 0.0]}, "atoms_A": [["Al", 2.126, 5.307, 7.349], ["Al", 2.126, 2.542, 7.544], ["Ir", -0.008, 1.886, 8.862], ["Al", -0.008, 7.061, 8.457], ["Al", -0.008, 4.385, 8.759], ["Ir", 2.127, 5.772, 9.932], ["Al", 2.127, 3.188, 10.13], ["Al", 2.126, 8.305, 9.649], ["Al", -0.008, 5.905, 11.105], ["Al", -0.008, 1.863, 11.268], ["Ir", 2.126, 2.04, 12.555], ["Al", 2.127, 7.235, 12.37], ["Al", 2.127, 4.591, 12.395], ["Ir", -0.008, 5.909, 13.556], ["Al", -0.008, 3.366, 13.74], ["Al", -0.008, 8.46, 13.715], ["Al", 2.127, 5.732, 14.842], ["Al", 2.127, 2.036, 15.006], ["Ir", -0.008, 1.904, 16.179], ["Al", -0.008, 7.057, 15.981], ["Al", -0.008, 4.437, 16.46], ["Ir", 2.126, 5.755, 17.248], ["Al", 2.127, 3.192, 17.652], ["Al", 2.126, 8.254, 17.351], ["Al", -0.008, 6.409, 18.567], ["Al", -0.008, 1.437, 18.762]]}, "notes_on_the_results": {"doubts": ["An atom moved by 0.6 Å from the ideal cut, so this has partly rebuilt itself, and may no longer have the named faces or the crystal's packing."]}, "run_times": ["r²SCAN relaxation of a bulk crystal, in VASP, 4 runs (1 to 8 atoms): 12 to 162 s each on 16 vCPUs (AMD EPYC, Intel Xeon).", "r²SCAN bands of a bulk crystal, in VASP (8 atoms): 291 s on 32 vCPUs (AMD EPYC).", "PBEsol relaxation of a bulk crystal, in VASP, 4 runs (1 to 8 atoms): 6 to 60 s each on 16 vCPUs (AMD EPYC, Intel Xeon).", "PBEsol bands of a bulk crystal, in VASP (8 atoms): 120 s on 32 vCPUs (Intel Xeon).", "RPBE relaxation of a bulk crystal, in VASP, 4 runs (1 to 8 atoms): 6 to 88 s each on 16 vCPUs (AMD EPYC).", "RPBE bands of a bulk crystal, in VASP (8 atoms): 118 s on 32 vCPUs (AMD EPYC).", "PBEsol bands with spin–orbit coupling of a bulk crystal, in VASP (8 atoms): 582 s on 32 vCPUs (Intel Xeon).", "PBEsol relaxation of a film, in VASP, which ended unfinished (26 atoms): 1,538 s on 32 vCPUs (AMD EPYC).", "PBEsol relaxation of a film, in VASP, 2 runs (26 atoms): 231 to 251 s each on 32 vCPUs (AMD EPYC).", "r²SCAN relaxation of a film, in VASP (26 atoms): 3,316 s on 32 vCPUs (AMD EPYC).", "r²SCAN single point of a film, in VASP, 2 runs (26 atoms): 1,105 to 1,542 s each on 32 vCPUs (AMD EPYC).", "r²SCAN bands of a film, in VASP (26 atoms): 1,134 s on 32 vCPUs (AMD EPYC).", "r²SCAN single point of a bulk crystal, in VASP, 2 runs (1 to 8 atoms): 20 to 303 s each on 16 vCPUs (AMD EPYC).", "PBEsol bands of a film, in VASP (26 atoms): 691 s on 32 vCPUs (AMD EPYC).", "PBEsol single point of a bulk crystal, in VASP, 2 runs (1 to 8 atoms): 5 to 94 s each on 16 vCPUs (AMD EPYC).", "RPBE bands of a film, in VASP (26 atoms): 677 s on 32 vCPUs (AMD EPYC).", "RPBE single point of a bulk crystal, in VASP, 2 runs (1 to 8 atoms): 37 to 77 s each on 16 vCPUs (AMD EPYC, Intel Xeon).", "PBEsol bands with spin–orbit coupling of a film, in VASP (26 atoms): 2,321 s on 32 vCPUs (AMD EPYC)."]}